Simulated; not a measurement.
{"material": "amorphous Zn₆₈Sn₃₂ oxide", "family": "amorphous oxide semiconductors", "design": {"base": "Zn", "second": "Sn", "second_percent": 32, "third": null, "third_percent": 0, "fourth": null, "fourth_percent": 0}, "nominal_atomic_percent": {"O": 56.9, "Sn": 13.79, "Zn": 29.31}, "method": "The learned potential PET-MAD-S 1.6 cooled 6 melts of about 101 atoms (starting temperature 2900 to 3400 K) at 64 to 76 K/ps, with its pressure corrected to DFT's, to 45% of their starting temperature, and then to 300 K in a few ps. r²SCAN+rVV10 then relaxed each glass's atoms and volume at 0 K. Springs kept the hot anions from pairing. So fast a quench leaves more disorder than a real glass has, and the composition may really crystallise or unmix. VASP then calculated the cells in r²SCAN+rVV10 at one k-point, without spin. A cell counts as relaxed if no force is over 0.15 eV/Å. A learned potential proposes how the ions follow a strain or a field, and directions in which it slides are pinned. That can leave one cell's modulus a fifth too high. The moduli are Voigt's averages, an upper bound. Neighbours are counted within 1.32 times the cation's usual distance to its three nearest anions, and their means are over the cations. The mean bond length averages each kind of bond's median. The formation energy is from the elements' crystals and molecules, whose runs had their own cutoff and k-meshes, with no correction. The electrons' responses are plain r²SCAN's. ε∞ is from our DFT code, by perturbation theory on a 3×3×3 mesh, with the cells as VASP had relaxed them. The ions' part of κ is VASP's, with Born charges from a finite field at one k-point. The spectrum is VASP's, of independent electrons on a 3×3×3 mesh, with the empty bands raised by HSE06's shift. Tauc's line is fitted where α is 30,000 to 200,000 per cm, and no gap is given where it ends well below the cells' lowest transitions. The index is at 633 nm, from our DFT code's ε∞, with that spectrum's dispersion.", "check_against_measurements": {"summary": "Against measurements on dense films and bulk glasses of oxides and oxynitrides, this method's mean error, and its root-mean-square error in a change, were: density 1% low and 5% (45 cases); Young's modulus 18% low and 21% (29 cases); index 1% high and 3% (34 cases); dielectric constant κ 3% low and 37% (76 cases); Tauc gap 13% low and 23% (31 cases, and 1 with no value). Over amorphous materials of all sorts, they were 1% high and 2% for 50 bond lengths, and 1% high and 13% for 53 coordination numbers. No formation energy or thermal conductivity was compared. Those cases had ε∞ from VASP's finite field at one k-point, so the index and κ with our DFT code's ε∞ haven't been compared with measurements.", "properties": {"density": {"bar": "met", "least_change_taken_as_resolved": "12%"}, "Young's modulus": {"bar": "missed, with an error in a change of 21% (23% among films), against a bar of 11% and 64% for predicting no change", "least_change_taken_as_resolved": "26%"}, "refractive index": {"bar": "missed, with an error in a change of 4.1% among films, against a bar of 3.5% and 19% for predicting no change", "least_change_taken_as_resolved": "7%"}, "dielectric constant κ": {"bar": "missed, with an error in a change of 37% (45% among films), against a bar of 15% and 90% for predicting no change", "least_change_taken_as_resolved": "57%"}, "mean bond length": {"bar": "missed, with an error in a change of 2.7% among films, against a bar of 2% and 22% for predicting no change", "least_change_taken_as_resolved": "4%"}, "mean coordination number": {"bar": "missed, with an error in a change of 13% (15% among films), against a bar of 10% and 69% for predicting no change", "least_change_taken_as_resolved": "17%"}}}, "density_g_per_cm3": {"mean": 6.183, "standard_error": 0.043, "cells": 6}, "youngs_modulus_gpa": {"mean": 116.613, "standard_error": 3.175, "cells": 6}, "refractive_index": {"mean": 2.159, "standard_error": 0.014, "cells": 4}, "static_dielectric_constant": {"mean": 15.767, "standard_error": 0.332, "cells": 4}, "mean_coordination": {"mean": 4.866, "standard_error": 0.031, "cells": 6}, "mean_bond_length_angstrom": {"mean": 2.029, "standard_error": 0.003, "cells": 6}, "formation_energy_ev_per_atom": {"mean": -1.654, "standard_error": 0.007, "cells": 6}, "reuss_lower_bound_on_youngs_modulus_gpa": 109.099, "neighbours": {"O": {"Sn": {"number": 1.396, "median_distance_angstrom": 2.061}, "Zn": {"number": 2.289, "median_distance_angstrom": 2.009}}, "Sn": {"O": {"number": 5.75, "median_distance_angstrom": 2.061}}, "Zn": {"O": {"number": 4.449, "median_distance_angstrom": 2.009}}}, "notes_on_the_results": {"remarks": ["HSE06's highest filled and lowest empty levels at Γ, which may be a defect's, lie 2.06, 2.12, 2.23, 2.04 eV apart in the cells. It puts the six levels on each side of the gap 1.21 eV further apart, on average, than r²SCAN does.", "No Tauc gap is given, since the fitted line ends below the cells' lowest transitions.", "The cells' own indices are 2.152, 2.149, 2.135, 2.200, and those cells' mean density is 6.161 g/cm³."]}, "run_times": ["r²SCAN response to a field in our DFT code, 4 runs (100 to 102 atoms): 26 to 31 s each on one H100."]}